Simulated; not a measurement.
{"formula": "Pd6SiSb2", "space_group": "P-62m", "property": "Mössbauer parameters", "of": {"nucleus": "121Sb"}, "method": {"name": "r²SCAN", "program": "dft", "known_error": "In our tests its isomer shifts missed 16 measured ones by 0.5 mm/s on average, and its quadrupole couplings missed 83 measured ones of various elements, three of them Sb's, by 10% in the median."}, "notes": ["The parameters are for atoms at rest. Velocities are for the γ ray of 37.13 keV. The coupling is eQVzz, for the ground level's tabulated quadrupole moment Q of −543 mb (Stone, IAEA, INDC(NDS)-0833, 2021).", "The isomer shift is against InSb, from the density at the nucleus by a straight line that is fitted to the measured shifts of 16 sites. In our tests that line put InSb itself at +0.47 mm/s, and not at zero. How well it ranks similar crystals hasn't been tested.", "Spin–orbit coupling is left out, which can move the gradients at and beside Sb. In our tests it moved some heavy elements' by next to nothing, and Bi's in Bi₂Se₃ by over half."], "values": {"sites": {"Sb": {"isomer_shift_mm_per_s": 0.39, "quadrupole_coupling_mm_per_s": -5.24, "Vzz_1e21_V_per_m2": 11.9, "asymmetry": 0, "Vzz_axis": "along c"}}}, "structure": {"cell": {"a": 6.944, "c": 3.549}, "sites": [["Pd", "3f", 0.3748, 0, 0], ["Pd", "3g", 0.7552, 0, 0.5], ["Si", "1a", 0, 0, 0], ["Sb", "2d", "1/3", "2/3", 0.5]], "relaxed_in": "r²SCAN", "starting_structure": "a calculated one from the Open Quantum Materials Database"}, "ground_state": {"method": "r²SCAN", "program": "dft", "energy_above_hull_meV_per_atom": 0, "magnetic_order": "none"}, "notes_on_the_results": {"notes": ["By Löwdin's projections, Sb's valence shell holds 1.62 s and 3.38 p electrons, of which the p orbital along the axis of Vzz holds 1.05 electrons, and the two across it 1.16 each on average. These counts move charge from anions to cations, so they compare only between sites with like neighbours, and to about 0.03 electron. In our tests an imbalance of under 0.2 electron followed the gradient poorly. In a few test crystals an s electron was worth about −19 mm/s of shift, and a p electron +1."]}, "run_times": {"this_property": ["r²SCAN single point with electric field gradients (9 atoms, 3,312 k-points): 20 s on 16 vCPUs (AMD EPYC).", "r²SCAN single point with electric field gradients (9 atoms, 1,458 k-points): 21 s on 4 vCPUs (AMD EPYC).", "r²SCAN single point (9 atoms, 686 k-points): 30 s on 4 vCPUs (AMD EPYC).", "Together these used 8.7 vCPU-minutes."]}}